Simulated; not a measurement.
{"series": "Ions by the loss of CO from Rh(CO)2X, in the gas", "what_changes": "the ligand X", "about": "These values are gathered from the members' own records, and the series may have further members that aren't given here. A pair of members is compared in the methods that have both. The methods disagree on it if two put it in opposite orders, each by more than any stated margin, and it's otherwise too close to tell if one is within that margin. Signs are counted likewise. A percentage is null where the mean size is within the margin. Agreement between methods doesn't show that they're right.", "quantities": [{"quantity": "the threshold at 0 K of dissociative ionisation, in eV", "methods_and_checks": ["A threshold is the least energy that an electron has to bring for the parts at rest, with no barrier or resonance calculated, and a negative one means that the step gives out energy. Single points in PySCF, in a triple-zeta basis with diffuse functions (quadruple zeta for CCSD(T)), on ωB97X-D3(BJ) structures, with a shared spin–orbit shift and, unless the value is vertical, zero-point energy. A member may never have been made. Each ion has the lowest form that any start reached. Other isomers weren't searched for, and may lie lower. The check that follows covers only the members that are marked as within it. On 16 measured thresholds of dissociative ionisation (of halomethanes, three hydrides and three carbonyls), ωB97M-V is off by a mean of 0.25 eV (2.1%), which passes the limit of 3% that was set beforehand, as do its trends."], "members": [{"member": "e⁻ + RhCp(CO)2 → RhCp(CO)⁺ + CO + 2 e⁻ (X = Cp)", "note": "ωB97M-V lies 0.34 eV outside the other functionals' range for this value, so the main value is unsure. In smaller compounds of transition metals where it did so, CCSD(T) usually lay towards the others.", "ωB97M-V": 8.87, "PBE0-D3(BJ)": 9.21, "r²SCAN-D4": 9.43, "B2GP-PLYP-D3(BJ)": 9.42}, {"member": "e⁻ + Rh(MeCp)(CO)2 → Rh(MeCp)(CO)⁺ + CO + 2 e⁻ (X = MeCp, methylcyclopentadienyl)", "note": "ωB97M-V lies 0.32 eV outside the other functionals' range for this value, so the main value is unsure. In smaller compounds of transition metals where it did so, CCSD(T) usually lay towards the others.", "ωB97M-V": 8.68, "PBE0-D3(BJ)": 9.0, "r²SCAN-D4": 9.2, "B2GP-PLYP-D3(BJ)": 9.22}, {"member": "e⁻ + Rh(EtCp)(CO)2 → Rh(EtCp)(CO)⁺ + CO + 2 e⁻ (X = EtCp, ethylcyclopentadienyl)", "note": "ωB97M-V lies 0.31 eV outside the other functionals' range for this value, so the main value is unsure. In smaller compounds of transition metals where it did so, CCSD(T) usually lay towards the others.", "ωB97M-V": 8.64, "PBE0-D3(BJ)": 8.96, "r²SCAN-D4": 9.15, "B2GP-PLYP-D3(BJ)": 9.18}, {"member": "e⁻ + Rh(C5Me5)(CO)2 → Rh(C5Me5)(CO)⁺ + CO + 2 e⁻ (X = C5Me5, pentamethylcyclopentadienyl)", "ωB97M-V": 8.06, "PBE0-D3(BJ)": 8.32, "r²SCAN-D4": 8.47, "B2GP-PLYP-D3(BJ)": 8.55}, {"member": "e⁻ + Rh(allyl)(CO)2 → Rh(allyl)(CO)⁺ + CO + 2 e⁻ (X = allyl, allyl)", "note": "ωB97M-V is 0.36 eV from CCSD(T) for this value, so the main value is unsure.", "ωB97M-V": 9.04, "PBE0-D3(BJ)": 9.4, "r²SCAN-D4": 9.7, "B2GP-PLYP-D3(BJ)": 9.7, "CCSD(T)": 9.4}, {"member": "e⁻ + RhH(CO)2 → RhH(CO)⁺ + CO + 2 e⁻ (X = H)", "ωB97M-V": 9.51, "PBE0-D3(BJ)": 9.87, "r²SCAN-D4": 10.14, "B2GP-PLYP-D3(BJ)": 10.05, "CCSD(T)": 9.82}, {"member": "e⁻ + RhMe(CO)2 → RhMe(CO)⁺ + CO + 2 e⁻ (X = Me)", "ωB97M-V": 9.05, "PBE0-D3(BJ)": 9.37, "r²SCAN-D4": 9.64, "B2GP-PLYP-D3(BJ)": 9.58, "CCSD(T)": 9.34}, {"member": "e⁻ + Rh(SiH3)(CO)2 → Rh(SiH3)(CO)⁺ + CO + 2 e⁻ (X = SiH3, silyl)", "ωB97M-V": 9.06, "PBE0-D3(BJ)": 9.41, "r²SCAN-D4": 9.63, "B2GP-PLYP-D3(BJ)": 9.61, "CCSD(T)": 9.4}, {"member": "e⁻ + RhCl(CO)2 → RhCl(CO)⁺ + CO + 2 e⁻ (X = Cl)", "note": "ωB97M-V is 0.37 eV from CCSD(T) for this value, so the main value is unsure. In r²SCAN-D4, RhCl(CO)⁺ slid away from the electronic state that it started in.", "ωB97M-V": 10.73, "PBE0-D3(BJ)": 11.12, "r²SCAN-D4": 11.3, "B2GP-PLYP-D3(BJ)": 11.32, "CCSD(T)": 11.1}, {"member": "e⁻ + RhBr(CO)2 → RhBr(CO)⁺ + CO + 2 e⁻ (X = Br)", "note": "In r²SCAN-D4, RhBr(CO)⁺ slid away from the electronic state that it started in.", "ωB97M-V": 10.57, "PBE0-D3(BJ)": 10.94, "r²SCAN-D4": 11.06, "B2GP-PLYP-D3(BJ)": 11.14, "CCSD(T)": 10.91}, {"member": "e⁻ + Rh(hfac)(CO)2 → Rh(hfac)(CO)⁺ + CO + 2 e⁻ (X = hfac, hexafluoroacetylacetonato)", "ωB97M-V": 10.4, "PBE0-D3(BJ)": 10.69, "r²SCAN-D4": 10.88, "B2GP-PLYP-D3(BJ)": 11.05}, {"member": "e⁻ + Rh(thd)(CO)2 → Rh(thd)(CO)⁺ + CO + 2 e⁻ (X = thd, 2,2,6,6-tetramethyl-3,5-heptanedionato)", "ωB97M-V": 9.35, "PBE0-D3(BJ)": 9.59, "r²SCAN-D4": 9.77, "B2GP-PLYP-D3(BJ)": 9.96}, {"member": "e⁻ + Rh(Me-amd)(CO)2 → Rh(Me-amd)(CO)⁺ + CO + 2 e⁻ (X = Me-amd, N,N'-dimethylacetamidinato)", "ωB97M-V": 8.84, "PBE0-D3(BJ)": 9.08, "r²SCAN-D4": 9.24, "B2GP-PLYP-D3(BJ)": 9.34}, {"member": "e⁻ + Rh(iPr-amd)(CO)2 → Rh(iPr-amd)(CO)⁺ + CO + 2 e⁻ (X = iPr-amd, N,N'-diisopropylacetamidinato)", "ωB97M-V": 8.74, "PBE0-D3(BJ)": 8.94, "r²SCAN-D4": 9.09, "B2GP-PLYP-D3(BJ)": 9.28}], "agreement": {"margin": 0.05, "all methods": {"on_each_member's_sign": {"agree": 14, "disagree": 0}, "on_each_pair's_order": {"agree": 83, "disagree": 2, "too_close_to_tell": 6}}, "PBE0-D3(BJ) against ωB97M-V": {"on_each_member's_sign": {"agree": 14, "disagree": 0}, "on_each_pair's_order": {"agree": 84, "disagree": 1, "too_close_to_tell": 6}, "mean_difference": 0.311, "mean_absolute_difference_as_percent_of_the_mean_size": 3.4, "mean_absolute_difference_in_changes_between_members_as_percent_of_their_mean_size": 7.6}, "r²SCAN-D4 against ωB97M-V": {"on_each_member's_sign": {"agree": 14, "disagree": 0}, "on_each_pair's_order": {"agree": 83, "disagree": 2, "too_close_to_tell": 6}, "mean_difference": 0.511, "mean_absolute_difference_as_percent_of_the_mean_size": 5.5, "mean_absolute_difference_in_changes_between_members_as_percent_of_their_mean_size": 12.4}, "B2GP-PLYP-D3(BJ) against ωB97M-V": {"on_each_member's_sign": {"agree": 14, "disagree": 0}, "on_each_pair's_order": {"agree": 86, "disagree": 0, "too_close_to_tell": 5}, "mean_difference": 0.561, "mean_absolute_difference_as_percent_of_the_mean_size": 6.1, "mean_absolute_difference_in_changes_between_members_as_percent_of_their_mean_size": 6.4}, "CCSD(T) against ωB97M-V": {"on_each_member's_sign": {"agree": 6, "disagree": 0}, "on_each_pair's_order": {"agree": 12, "disagree": 0, "too_close_to_tell": 3}, "mean_difference": 0.335, "mean_absolute_difference_as_percent_of_the_mean_size": 3.5, "mean_absolute_difference_in_changes_between_members_as_percent_of_their_mean_size": 4.1}}}, {"quantity": "the threshold at 0 K of dissociative attachment, with the electron on what remains, in eV", "methods_and_checks": ["A threshold is the least energy that an electron has to bring for the parts at rest, with no barrier or resonance calculated, and a negative one means that the step gives out energy. Single points in PySCF, in a triple-zeta basis with diffuse functions (quadruple zeta for CCSD(T)), on ωB97X-D3(BJ) structures, with a shared spin–orbit shift and, unless the value is vertical, zero-point energy. A member may never have been made. Each ion has the lowest form that any start reached. Other isomers weren't searched for, and may lie lower. Thresholds of attachment aren't checked against measurements."], "members": [{"member": "e⁻ + RhCp(CO)2 → RhCp(CO)⁻ + CO (X = Cp)", "ωB97M-V": 0.68, "PBE0-D3(BJ)": 0.94, "r²SCAN-D4": 0.97, "B2GP-PLYP-D3(BJ)": 0.89}, {"member": "e⁻ + Rh(MeCp)(CO)2 → Rh(MeCp)(CO)⁻ + CO (X = MeCp, methylcyclopentadienyl)", "ωB97M-V": 0.73, "PBE0-D3(BJ)": 0.98, "r²SCAN-D4": 1.02, "B2GP-PLYP-D3(BJ)": 0.95}, {"member": "e⁻ + Rh(EtCp)(CO)2 → Rh(EtCp)(CO)⁻ + CO (X = EtCp, ethylcyclopentadienyl)", "ωB97M-V": 0.71, "PBE0-D3(BJ)": 0.96, "r²SCAN-D4": 0.99, "B2GP-PLYP-D3(BJ)": 0.92}, {"member": "e⁻ + Rh(C5Me5)(CO)2 → Rh(C5Me5)(CO)⁻ + CO (X = C5Me5, pentamethylcyclopentadienyl)", "ωB97M-V": 0.93, "PBE0-D3(BJ)": 1.18, "r²SCAN-D4": 1.19, "B2GP-PLYP-D3(BJ)": 1.17}, {"member": "e⁻ + Rh(allyl)(CO)2 → Rh(allyl)(CO)⁻ + CO (X = allyl, allyl)", "ωB97M-V": 1.0, "PBE0-D3(BJ)": 1.13, "r²SCAN-D4": 1.14, "B2GP-PLYP-D3(BJ)": 1.09, "CCSD(T)": 0.96}, {"member": "e⁻ + RhH(CO)2 → RhH(CO)⁻ + CO (X = H)", "ωB97M-V": 0.25, "PBE0-D3(BJ)": 0.51, "r²SCAN-D4": 0.63, "B2GP-PLYP-D3(BJ)": 0.37, "CCSD(T)": 0.29}, {"member": "e⁻ + RhMe(CO)2 → RhMe(CO)⁻ + CO (X = Me)", "ωB97M-V": -0.01, "PBE0-D3(BJ)": 0.29, "r²SCAN-D4": 0.46, "B2GP-PLYP-D3(BJ)": 0.11, "CCSD(T)": -0.01}, {"member": "e⁻ + Rh(SiH3)(CO)2 → Rh(SiH3)(CO)⁻ + CO (X = SiH3, silyl)", "ωB97M-V": -0.01, "PBE0-D3(BJ)": 0.26, "r²SCAN-D4": 0.44, "B2GP-PLYP-D3(BJ)": 0.32, "CCSD(T)": 0.12}, {"member": "e⁻ + RhCl(CO)2 → RhCl(CO)⁻ + CO (X = Cl)", "ωB97M-V": -1.09, "PBE0-D3(BJ)": -0.74, "r²SCAN-D4": -0.57, "B2GP-PLYP-D3(BJ)": -0.97, "CCSD(T)": -0.99}, {"member": "e⁻ + RhBr(CO)2 → RhBr(CO)⁻ + CO (X = Br)", "ωB97M-V": -1.15, "PBE0-D3(BJ)": -0.8, "r²SCAN-D4": -0.61, "B2GP-PLYP-D3(BJ)": -1.01, "CCSD(T)": -1.05}, {"member": "e⁻ + Rh(hfac)(CO)2 → Rh(hfac)(CO)⁻ + CO (X = hfac, hexafluoroacetylacetonato)", "ωB97M-V": -0.22, "PBE0-D3(BJ)": -0.03, "r²SCAN-D4": 0.03, "B2GP-PLYP-D3(BJ)": -0.17}, {"member": "e⁻ + Rh(thd)(CO)2 → Rh(thd)(CO)⁻ + CO (X = thd, 2,2,6,6-tetramethyl-3,5-heptanedionato)", "ωB97M-V": 0.51, "PBE0-D3(BJ)": 0.74, "r²SCAN-D4": 0.8, "B2GP-PLYP-D3(BJ)": 0.61}, {"member": "e⁻ + Rh(Me-amd)(CO)2 → Rh(Me-amd)(CO)⁻ + CO (X = Me-amd, N,N'-dimethylacetamidinato)", "ωB97M-V": 0.97, "PBE0-D3(BJ)": 1.19, "r²SCAN-D4": 1.25, "B2GP-PLYP-D3(BJ)": 1.1}, {"member": "e⁻ + Rh(iPr-amd)(CO)2 → Rh(iPr-amd)(CO)⁻ + CO (X = iPr-amd, N,N'-diisopropylacetamidinato)", "ωB97M-V": 0.91, "PBE0-D3(BJ)": 1.14, "r²SCAN-D4": 1.19, "B2GP-PLYP-D3(BJ)": 1.04}], "agreement": {"margin": 0.05, "all methods": {"on_each_member's_sign": {"agree": 11, "disagree": 0, "too_close_to_tell": 3}, "on_each_pair's_order": {"agree": 79, "disagree": 2, "too_close_to_tell": 10}}, "PBE0-D3(BJ) against ωB97M-V": {"on_each_member's_sign": {"agree": 11, "disagree": 0, "too_close_to_tell": 3}, "on_each_pair's_order": {"agree": 81, "disagree": 0, "too_close_to_tell": 10}, "mean_difference": 0.253, "mean_absolute_difference_as_percent_of_the_mean_size": 38.6, "mean_absolute_difference_in_changes_between_members_as_percent_of_their_mean_size": 8.0}, "r²SCAN-D4 against ωB97M-V": {"on_each_member's_sign": {"agree": 11, "disagree": 0, "too_close_to_tell": 3}, "on_each_pair's_order": {"agree": 81, "disagree": 0, "too_close_to_tell": 10}, "mean_difference": 0.337, "mean_absolute_difference_as_percent_of_the_mean_size": 51.5, "mean_absolute_difference_in_changes_between_members_as_percent_of_their_mean_size": 16.2}, "B2GP-PLYP-D3(BJ) against ωB97M-V": {"on_each_member's_sign": {"agree": 12, "disagree": 0, "too_close_to_tell": 2}, "on_each_pair's_order": {"agree": 80, "disagree": 1, "too_close_to_tell": 10}, "mean_difference": 0.158, "mean_absolute_difference_as_percent_of_the_mean_size": 24.1, "mean_absolute_difference_in_changes_between_members_as_percent_of_their_mean_size": 10.3}, "CCSD(T) against ωB97M-V": {"on_each_member's_sign": {"agree": 4, "disagree": 0, "too_close_to_tell": 2}, "on_each_pair's_order": {"agree": 14, "disagree": 0, "too_close_to_tell": 1}, "mean_difference": 0.055, "mean_absolute_difference_as_percent_of_the_mean_size": 11.7, "mean_absolute_difference_in_changes_between_members_as_percent_of_their_mean_size": 8.2}}}]}